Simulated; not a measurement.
{"formula": "La6FeSn2S14", "space_group": "P3", "property": "magnetic ordering temperature, exchange couplings and magnons", "method": {"name": "r²SCAN fit to collinear orders' energies, with a classical Monte Carlo", "program": "The DFT code and UppASD 6.0.2", "known_error": "On insulators in our tests, it came within a quarter of the measured ordering temperature for 8 of 17, and was mostly too high."}, "notes": ["These values belong to the calculated collinear order, which may well not be the real one, and another order would have others.", "The couplings are from the energies of collinear orders, with the relaxed crystal held. 6 runs were made, in cells of up to 46 atoms. The k-meshes have 18 to 27 points. The order's distortion, which is averaged out of the structure, is left out of these runs too. It lowers the calculated order, so the model can understate that order's stability and its ordering temperature.", "The Curie–Weiss temperature is much rougher than an ordering temperature, and can have the wrong sign where couplings compete.", "With the same couplings, quantum spins S would have mean-field and Curie–Weiss temperatures (S + 1)/S times as large as these classical ones.", "For Cr, Mn, Fe and Ni, r²SCAN's couplings are about 1.2 to 2.2 times too strong (judging by Alaei et al., arXiv:2504.15764). Classical spins order too low, which partly hides that in the temperature.", "The values leave out spin–orbit coupling.", "The remaining notes are on the crystal's structure and ground state.", "r²SCAN can choose the wrong magnetic order, or give one to a crystal that really has none."], "caution": "Some of these results are doubtful; see the notes after them.", "structure": {"cell": {"a": 10.328, "c": 6.065}, "sites": [["La", "3d", 0.1347, 0.3548, 0], ["La", "3d", 0.3567, 0.2232, 0.5001], ["Fe", "1a", 0, 0, 0.2815], ["Sn", "1b", "1/3", "2/3", 0.4216], ["Sn", "1c", "2/3", "1/3", 0.927], ["S", "1b", "1/3", "2/3", 0.8097], ["S", "1c", "2/3", "1/3", 0.3145], ["S", "3d", 0.0914, 0.2419, 0.5124], ["S", "3d", 0.0912, 0.5741, 0.2573], ["S", "3d", 0.2408, 0.1472, 0.0477], ["S", "3d", 0.5145, 0.0913, 0.7628]], "relaxed_in": "r²SCAN", "starting_structure": "a guess, made by putting other elements into a known structure and scaling its cell"}, "values": {"curie_temperature_K": null}, "ground_state": {"method": "r²SCAN", "program": "dft", "energy_above_hull_meV_per_atom": 1, "magnetic_order": "ferromagnetic", "kind_of_order_is_decided_in_this_method": false}, "notes_on_the_results": {"notes": ["Those differ slightly, which adds to the error of any difference between the runs, and can by itself fail a check.", "The fit is too poor for any of the figures below to be given as a value. Such a misfit comes from couplings of more than two spins, from orbitals that are filled differently in different orders, or from longer couplings than could be fitted.", "They are fitted to E = −Σ J e·e over pairs of unit vectors, so a positive J favours parallel spins. There are 2 couplings, out to 10.3 Å, which take in those of longer bonds. Of the couplings, 1 is too small to tell from none, and taken as none. The fit misses the energies by 8.9 meV per spin, where those energies span 25 meV per spin. The spins are Fe 4.0 μB, by the orders' net moments.", "The chief couplings in meV, each with the first atom's number of such neighbours: Fe–Fe +6.09 (2 at 6.07 Å).", "All of one atom's couplings add up to: Fe +12.2 meV.", "In the model this order is stable against every small turn, so no spiral, canting or other order lies lower.", "In a classical Monte Carlo (UppASD) it orders at 1.4 K, against 47 K in mean field. Its couplings of over a twentieth of the strongest join the spins only into chains. The Monte Carlo's figure then rests on what little holds the order together, and on the shape of the sample that was simulated, so it isn't given as a value. Whether and where the real crystal orders would also depend on quantum fluctuations and on the anisotropy, which is left out. The Curie–Weiss temperature is +47 K for these classical spins.", "Magnons, by UppASD's linear spin-wave theory without anisotropy: their band is 12 meV wide, and some spins twist almost freely, at least in one direction, so no stiffness is given for the long waves.", "The remaining notes are on the crystal's structure and ground state.", "The magnetic order is undecided, since the lowest states are too close to rank with confidence.", "A distortion to a lower symmetry strains the crystal by up to 0.5% and shifts atoms by up to 0.05 Å, which is averaged out in the structure that is given.", "Without a U, the gap in r²SCAN of a compound with moments on an open d shell can be several times too narrow."]}, "run_times": {"this_property": ["r²SCAN single point, 4 runs (46 atoms, spin-polarised): from 91 s (3×3×3 k-mesh) to 2.2 min (20 k-points) on 16 vCPUs (AMD EPYC), summing to 7.2 min.", "r²SCAN single point, 2 runs (46 atoms, 18 k-points, spin-polarised): 55 to 97 s each on 16 vCPUs (AMD EPYC).", "UppASD, classical Heisenberg Monte Carlo temperature scan with the model's ground state and spin waves (1 spin and 1 coupling per cell, supercells of some thousands of spins): 20 s on 16 vCPUs (Intel Xeon).", "Together these used 2.7 vCPU-hours."]}}